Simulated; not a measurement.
{"formula": "Mg3TiCo2", "space_group": "Fd-3m", "property": "altermagnetism and spin splitting", "method": {"name": "r²SCAN", "program": "dft", "known_error": "Its classing of a given order agreed with a second analysis for all 137 antiferromagnets in our tests, so it is as sure as the calculated order and structure."}, "notes": ["The remaining notes are on the crystal's structure and ground state.", "r²SCAN puts the magnetic metals Cr, Fe and Co too low in energy beside many of their compounds, so one that has been made can seem unstable, most of all where that element is among its competing phases.", "r²SCAN can give a metal moments that are too large, or that the real one lacks, and can choose the wrong order."], "structure": {"origin_choice": 2, "cell": {"a": 11.577}, "sites": [["Mg", "48f", 0.4301, 0.125, 0.125], ["Ti", "16c", 0, 0, 0], ["Co", "32e", 0.2061, 0.2061, 0.2061]], "relaxed_in": "r²SCAN", "starting_structure": "a guess, made by putting other elements into another crystal's structure, and relaxing or resizing it with learned potentials"}, "values": {"is_altermagnet": false, "largest_spin_moment_within_a_sphere_μB": 1.18, "best_other_order_less_best_altermagnet_meV_per_magnetic_atom": -79}, "ground_state": {"method": "r²SCAN", "program": "dft", "energy_above_hull_meV_per_atom": 93, "magnetic_order": "antiferromagnetic"}, "notes_on_the_results": {"notes": ["In the calculated order, spins are parallel out to 2.65 Å, and opposed in all of the Co–Co pairs at 4.22 Å and in all at 4.98 Å. The real crystal's pattern can be another.", "It isn't an altermagnet, since an inversion takes one spin's atoms to the other's, which makes the two spins' bands the same at every k-point. Of the orders that were searched, the best altermagnet lies 79 meV per Co higher. That compares the best order of each sort on the structure and k-points of the search's rougher runs, and so leaves out what each gains by relaxing."]}}